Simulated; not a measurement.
{"formula": "Ag7AsS6", "space_group": "P2_13", "property": "an insulator's quasiparticle gap, as photoemission measures it", "method": {"name": "G₀W₀, starting from the crystal as relaxed in r²SCAN", "program": "dft", "settings": {"start": "PBE"}, "as_run": ["G₀W₀ from PBE, by the DFT code, on the structure that r²SCAN relaxed in the DFT code, with the screening's full dependence on frequency and without spin–orbit coupling or phonons."], "by_quantity": ["band gap, least direct gap: G₀W₀ from PBE"], "in_general": "One step of many-body perturbation theory corrects a starting functional's band edges for screened exchange and correlation. Excitons, phonons and spin–orbit coupling, which usually lower absorption edges, are left out. Started from r²SCAN it averaged 0.1 eV above 24 simple solids' measured gaps, and started from HSE06 0.3, scattering by 0.2. Those tests extrapolated the basis, where this calculation takes the DFT code's correction for it, and their errors needn't hold where compact d or f levels form a band edge. The DFT code calculates the quasiparticle levels. Our own scripts extrapolate them in k-points, apply the DFT code's correction for the incomplete basis, interpolate the corrections onto the crystal's denser bands, and for heavy atoms may estimate spin–orbit coupling from its effect in r²SCAN.", "caveats": ["One step of GW depends on its start. From PBE it usually leaves gaps too narrow, most with shallow filled d levels, or where it more than doubles PBE's gap."]}, "notes": ["G₀W₀ from PBE, by the DFT code, on the structure that r²SCAN relaxed in the DFT code, with the screening's full dependence on frequency and without spin–orbit coupling or phonons."], "caution": "Some of these results are doubtful; see the notes after them.", "values": {"band_gap_by_G₀W₀_from_PBE_in_eV": 1.45, "least_direct_gap_by_G₀W₀_from_PBE_in_eV": 1.45, "excess_of_the_least_direct_gap_over_the_band_gap_by_G₀W₀_from_PBE_in_eV": 0}, "structure": {"cell": {"a": 10.51}, "sites": [["Ag", "4a", 0.349, 0.349, 0.349], ["Ag", "12b", 0.0126, 0.2792, 0.0097], ["Ag", "12b", 0.0742, 0.8998, 0.7353], ["As", "4a", 0.7482, 0.7482, 0.7482], ["S", "4a", 0.217, 0.217, 0.217], ["S", "4a", 0.4819, 0.4819, 0.4819], ["S", "4a", 0.8691, 0.8691, 0.8691], ["S", "12b", 0.1294, 0.1219, 0.8631]], "relaxed_in": "r²SCAN", "starting_structure": "a measured one from the Crystallography Open Database"}, "notes_on_the_results": {"notes": ["Band gap by G₀W₀: 1.45 eV, direct, at Γ.", "In PBE, G₀W₀'s two edge states lie 0.57 eV apart. With bare exact exchange in place of PBE's exchange and correlation they would lie 6.8 eV apart, so screening takes back 5.4 eV. The quasiparticles' weights Z are 0.73 at the top and 0.76 at the bottom.", "Convergence: 16 k-points, with the screening and the empty bands cut off at 100 eV, give an unconverged 1.22 eV between the final edge states. Extrapolating the mesh, from 8 and 16 points, changes that by +0.05 eV. The DFT code's own correction for the incomplete basis, taken from two further runs on that finer mesh, one without it and one with it and with the program's own choice of bands and screening cutoff, changes those states' separation by +0.19 eV. The numerical error is about ±0.25 eV, mostly from the basis. That error's share from the basis isn't measured for this crystal, but is taken as 40% of the correction, and at least 0.25 eV.", "The compact d levels of Ag converge very slowly with the basis in GW, so where they form a band edge, the gap rests on the DFT code's correction for that basis, and may be off by a few tenths of an eV. Spin–orbit coupling narrows r²SCAN's gap by 0.06 eV."], "on_the_method": {"caveats": ["The compact d levels of Ag converge very slowly with the basis in GW, so where they form a band edge, the gap rests on the DFT code's correction for that basis, and may be off by a few tenths of an eV.", "The numerical error is about ±0.25 eV, mostly from the basis. That error's share from the basis isn't measured for this crystal, but is taken as 40% of the correction, and at least 0.25 eV."], "uncertainty_of_the_calculation": {"band gap": "0.25 eV"}}}, "run_times": {"this_calculation": ["G₀W₀@PBE quasiparticle energies with their ground state, 3 runs (56 atoms, 3,004 bands, 100 eV screening cutoff): from 19 min (4 k-points) to 72 min (16 k-points) on 60 vCPUs (AMD EPYC), summing to 2.1 h.", "G₀W₀@PBE quasiparticle energies without the basis correction, with their ground state (56 atoms, 16 k-points, 3,004 bands, 100 eV screening cutoff): 26 min on 60 vCPUs (Intel Xeon).", "G₀W₀@PBE quasiparticle energies with the basis correction, with their ground state (56 atoms, 16 k-points, 1,837 bands, 100 eV screening cutoff): 22 min on 60 vCPUs (Intel Xeon).", "r²SCAN single point with band energies (56 atoms, 3×3×3 k-mesh, bands at 1 k-point): 24 s on 16 vCPUs (AMD EPYC).", "r²SCAN+SOC single point with band energies (56 atoms, 3×3×3 k-mesh, with a search for the band edges over many further k-points): 2.6 min on 16 vCPUs (AMD EPYC).", "Together these used 172 vCPU-hours."]}}